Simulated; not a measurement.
{"film": "amorphous Ga–Zn oxide (Ga:Zn = 1:5)", "defect": "one added H", "method": "Plane-wave PAW DFT in VASP 6.6.1, with the potentials In_d, Ga_d_GW, Zn, O and H, at 450 eV, in a periodic amorphous cell of about 72 metal atoms, made self-consistent at the one k-point (¼, ¼, ¼). Each run begins with a rough one in PBEsol, which in a charged cell gives a BRMIX warning, as it starts from neutral atoms. Every run is a single point at a structure that r²SCAN relaxed in our DFT code, in a cell that a learned potential had quenched. A defect's structure is a minimum from a search about one site. It needn't be the lowest there, nor its charge the stable one. The cell has one defect for about 100 O, and a uniform background cancels any charge. Its O are matched to the perfect film's by the least movement, which also names any vacant site, and a distance from the defect is from the nearest of that site and its H. r²SCAN and LAK are meta-GGAs, and HSE06 is a screened hybrid. A shift is a core electron's binding energy, as XPS sees it, less its element's mean in the perfect cell. An initial-state shift has no hole, and is that of the depth of r²SCAN's 1s level, for the metals too. A shift with the hole comes from the cost in total energy of taking an electron from one atom's O 1s, In 3d, Ga 2p or Zn 2p shell and out of the cell, while the valence electrons relax, without spin, and the atoms and the other core electrons are held. That cost less the 1s level's depth is set against its mean over eight O, or two atoms of that metal, drawn at random from the perfect cell, and the difference is added to the initial-state shift. A defect's cell is aligned with the perfect one on the levels of the half of the atoms that lie furthest from the defect. The atoms described are any hydroxyl's O, the nearest metal to any H on metal and, where electrons are trapped, the nearby metal or pair of metals whose spheres gain most s electrons in r²SCAN. Beside an H, those must also match the metals that hold the electrons in our DFT code. If that leaves no O or no metal, the most changed one is added, which is that within 4 Å whose 1s level the defect moves most, up or down. In, Ga and Zn count as bonded to O within 2.65, 2.35 and 2.5 Å, and to H within 2.45, 2.2 and 2.25, and H to O within 1.3.", "film's_making": "The film is modelled by 7 cubic, periodic and stoichiometric cells of 150 atoms, with no surface and no hydrogen of their own. A learned potential cooled each from a melt, at 30 K/ps from 1,900 to 700 K, at no pressure. Most compositions were cooled more slowly, but those like this one then tend to crystallise. 1 more of this film's cells was dropped for beginning to crystallise. r²SCAN relaxed the cells to zero pressure, though a cube keeps a shear stress of about 1 GPa, and aged them: it put a vacancy (neutral, and +2) or a proton at each O, or a hydride beside each metal atom, relaxed, undid that and relaxed again, and kept any form that was over 0.04 eV lower with no O–O or metal–metal bond. A wider search can still find lower ones. A sputtered or ALD film isn't made so, and its structure may differ.", "known_errors": "An initial-state shift can have the wrong sign beside a defect: in our first 450 or so defects, r²SCAN's hole added 0.4 to 1.0 eV at a hydroxyl, and took 0.3 to 1.0 eV from a metal with trapped electrons, 0.2 ± 0.1 from a hydride's metal and 0.1 ± 0.2 from an O beside a vacancy. Beside a charged defect that was alone, with no free carriers, the shifts would be roughly 0.2 eV higher for each positive charge and lower for each negative one, which can be 100% of them, and that isn't added. The few drawn atoms leave the zero of the shifts with a hole unsure by about 0.04 eV, or 8% of a shift of 0.5 eV. In five defects' cells, a cutoff of 600 eV or four k-points moved r²SCAN's shifts by at most 0.01 eV, or 2% of their mean size. Between gases, such shifts were within about 5% of those of PySCF with all electrons, though each metal had only two or three gases. No larger cell was tried, and no second code has repeated a film.", "lab_check": "Against hydroxyls' measured O 1s shifts in eight crystalline hydroxides and oxyhydroxides, r²SCAN's were 14% (0.16 eV) off on average, mostly too small, which passes our bar of 25%. LAK's and HSE06's were 12% off. In amorphous InGaZnO₄, ZnGa₂O₄ and ZnAl₂O₄, seven separations of O 1s from a metal's line, less the same in that metal's own oxide, were 92% (0.23 eV) off in r²SCAN, which misses that bar, though the sources themselves scatter by 0.1 to 0.3 eV. The shifts of metal–metal bonds in GaSe and InSe had the right sign and were 33% too small, but are too few for a test. No shift at a vacancy or a hydride was checked.", "series": "XPS shifts: added H atoms in amorphous Ga–Zn oxide (Ga:Zn = 1:5)", "cell": {"name": "cell 5, site 81", "atoms_with_no_defect": "Ga12 Zn60 O78", "side_Å": 12.34, "film's_density_g/cm³": 5.27}, "charge": "−1", "hydrogen_is": "a hydroxyl", "atoms_within_4_Å_of_the_defect_or_described_below,_by_their_numbers_in_this_cell,_xyz_in_Å": "H 150: 0.00 0.00 0.00; O 100: -0.03 -0.63 -0.74; Zn 37: 1.80 -0.62 -1.52; Zn 51: 1.09 1.91 1.10; Zn 27: -1.49 -0.19 -2.02; Zn 35: -0.01 -2.76 -0.48; O 139: -2.84 0.26 -0.65; O 81: -1.75 -0.86 2.19; Zn 48: -2.74 -1.28 0.59; Zn 36: 1.79 2.21 -1.21; O 145: 0.67 0.93 2.90; Ga 3: -1.17 0.61 3.03; O 91: 2.03 -2.50 -0.91; Zn 29: -2.79 1.89 0.41; O 132: -1.97 -2.85 -0.24; O 141: 0.55 -3.25 1.41; Zn 30: -0.74 -2.45 2.59; O 144: -2.14 2.04 2.35; Zn 66: 1.75 -0.71 3.34; Zn 67: 2.52 -2.76 0.96; O 130: -1.52 -2.01 -2.93; O 127: 1.56 -0.87 -3.46; O 124: 1.03 2.39 -2.91; O 112: 3.53 0.31 -1.72; O 143: -1.07 0.49 -3.80", "about_this_form": ["In r²SCAN this form's highest filled level lies over the conduction edge or within 0.3 eV of it, so in a larger cell the band may take its electrons.", "Its H is bonded as at charge +1, and metals nearby trap the two further electrons. Except in Ga-rich films with no In, such forms nearly always lie over their site's form at +1 in HSE06, even with the Fermi level at the conduction edge."], "atoms": [{"line": "O 1s of atom 100", "is": "a hydroxyl's O", "neighbours_(and_how_many_O_each_metal_has)": "Zn at 1.98 Å (4 O), Zn at 1.98 Å (4 O), Zn at 2.15 Å (5 O); H at 0.972 Å", "from_the_defect_Å": 0.97, "in_the_perfect_film": "Zn at 1.98 Å (4 O), Zn at 1.99 Å (4 O), Zn at 2.02 Å (4 O), Zn at 2.27 Å (4 O)", "moved_from_there_Å": 1.64, "initial-state_shift_in_r²SCAN_eV": 0.76, "of_which_the_change_from_the_perfect_film_eV": 0.69, "shift_with_the_hole_eV": {"r²SCAN": 1.13, "LAK": 1.22, "HSE06": 1.1}}, {"line": "Zn 2p of atom 51", "is": "a metal with a share of the trapped electrons", "neighbours": "O at 1.98, 2.04 and 2.09 Å; nearest metal Zn at 2.44 Å", "from_the_defect_Å": 2.46, "in_the_perfect_film": "O at 1.95, 1.99, 2.02 and 2.08 Å; nearest metal Zn at 3.11 Å", "moved_from_there_Å": 0.26, "s_electrons_gained_in_r²SCAN": 0.12, "initial-state_shift_in_r²SCAN_eV": 0.3, "of_which_the_change_from_the_perfect_film_eV": 0.47, "shift_with_the_hole_eV": {"r²SCAN": -0.52, "LAK": -0.57, "HSE06": -0.64}}, {"line": "Zn 2p of atom 36", "is": "a metal with a share of the trapped electrons", "neighbours": "O at 1.87 and 2.02 Å; nearest metal Zn at 2.44 Å", "from_the_defect_Å": 3.09, "in_the_perfect_film": "O at 1.88, 1.96, 2.06 and 2.27 Å; nearest metal Zn at 2.64 Å", "moved_from_there_Å": 0.74, "s_electrons_gained_in_r²SCAN": 0.11, "initial-state_shift_in_r²SCAN_eV": 0.39, "of_which_the_change_from_the_perfect_film_eV": 0.43, "shift_with_the_hole_eV": {"r²SCAN": -0.45, "LAK": -0.48, "HSE06": -0.56}}], "other_atoms_within_4_Å": {"columns": "the atom (and its neighbours), its distance from the defect in Å, its initial-state shift in r²SCAN, and the change in that from the perfect film, in eV", "rows": ["Zn 37 (4 O) 2.43 -0.06 0.09", "Zn 27 (4 O) 2.51 0.08 -0.26", "Zn 35 (5 O, was 4 O) 2.80 -0.59 -0.26", "O 139 (Zn4) 2.93 0.44 -0.23", "O 81 (GaZn2) 2.93 -0.28 0.05", "Zn 48 (4 O) 3.08 -0.31 -0.13", "O 145 (GaZn3) 3.11 0.32 -0.02", "Ga 3 (4 O) 3.30 -0.09 0.02", "O 91 (Zn4, was Zn3) 3.35 -0.50 -0.01", "Zn 29 (4 O) 3.39 0.06 -0.03", "O 132 (Zn4) 3.48 -0.31 -0.20", "O 141 (Zn4) 3.58 -0.40 0.17", "Zn 30 (4 O) 3.64 -0.19 0.13", "O 144 (GaZn3) 3.77 0.22 -0.05", "Zn 66 (4 O) 3.84 0.22 0.07", "Zn 67 (5 O) 3.86 -0.23 0.16", "O 130 (Zn4) 3.87 -0.27 -0.16", "O 127 (Zn4) 3.89 -0.51 -0.07", "O 124 (Zn3) 3.91 -0.89 0.03", "O 112 (Zn4, was Zn5) 3.94 -0.10 -0.12", "O 143 (Zn4) 3.98 -0.15 -0.10"]}, "initial-state_shifts_in_r²SCAN_of_the_cell's_77_O_other_than_a_hydroxyl's": {"mean_change_from_the_perfect_film_of_the_12_within_4_Å_eV": -0.06, "greatest_eV": {"here": 0.97, "at_the_same_sites_in_the_perfect_film": 0.86}, "number_over_+0.8_eV": {"here": 2, "at_the_same_sites_in_the_perfect_film": 2}}, "rough_addition_to_the_shifts_beside_the_defect_if_it_were_alone,_with_no_background_or_free_carriers,_as_a_point_charge_in_the_film's_calculated_static_permittivity_eV": -0.25, "mean_seconds_for_one_hole_on_16_vCPUs,_with_the_last_two_starting_from_r²SCAN's_orbitals": {"the start in PBEsol": 208, "r²SCAN": 236, "LAK": 289, "HSE06": 2539}, "run_times": ["r²SCAN ground state, with core levels and field gradients, in VASP, 2 runs (150 to 151 atoms): 395 to 480 s each on 16 vCPUs (AMD EPYC).", "single points with a core hole in r²SCAN, then LAK, then HSE06, in VASP, 3 runs (151 atoms): 3,004 to 3,716 s each on 16 vCPUs (AMD EPYC, Intel Xeon).", "LAK ground state, with core levels and field gradients, in VASP (151 atoms): 610 s on 16 vCPUs (AMD EPYC).", "HSE06 ground state, with core levels and field gradients, in VASP (151 atoms): 3,274 s on 16 vCPUs (AMD EPYC)."]}